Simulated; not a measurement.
{"material": "amorphous SrTiO₃", "defect": "interstitial C", "method": "These results are calculated by density functional theory, in the hybrid HSE06 unless a key names another functional. The film is modelled by 6 periodic cells, with no surface, which were chosen from 8 for a low energy and a wide gap. First the learned potential PET-MAD-S 1.6 quenched them from the melt at about 60 K/ps, with springs to keep hot anions from pairing. r²SCAN then aged each by keeping whichever of over 100 local disturbances lowered it, and r²SCAN+rVV10 relaxed it to zero stress. Plain r²SCAN then relaxed its atoms once more. Each site is a random hollow of a cell. The film only relaxes about the defect, and isn't melted or annealed with it, so an impurity that was there during growth may be bonded otherwise. The search can move the defect by a bond or more, and to another place at each charge. Our plane-wave PAW DFT code relaxed each charge at fixed volume and spin, first in r²SCAN (500 eV) from distorted starts and from the neighbouring charges' structures, and then in HSE06 (450 eV) from the best of those, at Γ. Spin–orbit coupling and zero-point motion are left out. Charged cells have Kumagai and Oba's correction, and vertical levels that of Gake et al., both in our own code, with the film's dielectric constants from perturbation theory in r²SCAN, at Γ in one to three of its cells. A carrier that is trapped away from the defect gets a point charge of its own, even in a neutral cell. Where such a neutral has one pair and no spin, the defect's point charge is shifted by the dipole of the ions' moves. With a distant carrier the correction is rough, and can be off by more than the error stated below.", "known_error": "In our tests, mostly on vacancies, H and main-group guests in oxides and nitrides, a site's thermodynamic level in HSE06 moved by 0.05 eV in VASP at the same structures (root mean square), by 0.2 in a cell four times as large, and by 0.2 with 60% more starts, which moved a mean of six sites by 0.1. Most hardly moved, and a few by 1 eV or more. Those starts moved HSE06's vertical levels by 0.4 eV, and formation energies in both HSE06 and r²SCAN by 0.2, apart from two sites in Si₃N₄. Where we compared them, HSE06's gaps of such cells lay from about 1.5 eV under measured ones (SiO₂ and AlN) to about 1 over (Nb₂O₅), so whether a level near an edge is in a real film's gap isn't settled.", "check_against_measurements": "In HSE06, eleven vertical levels in amorphous oxides were 0.9 eV from measured absorption, photoemission and detrapping energies (root mean square), which misses our bar of 0.6, though an absorption also has the attraction that these leave out. The error in a change was 1.2 eV, against 2.1 for predicting none. HSE06's thermodynamic levels in two silicate glasses failed against redox potentials in melts: under 80% of pairs were in order, and changes were worse than predicting none. A melt compensates each charge and these cells don't, and the errors follow the defect's charge, by about 1 eV for each unit.", "definitions": "A level is the Fermi level at which two relaxed charges are equal in energy, whatever barrier lies between them. A vertical level keeps the atoms of its first charge, and has no attraction between electron and hole. Each method's edges are its own highest filled and lowest empty levels of the same cell with nothing added. They can be tail states, and they and the film's own traps can lie on the miscoordinated atoms that a fast quench leaves. U is the level at which a charge gains an electron less that at which it loses one. It is given only at sites where every carrier is on or beside the defect, and the spin on the C changes in both steps with no bond between anions made or broken, so its mean needn't be the difference of the mean levels. A carrier counts as spread if under about half of it lies in a sphere of 15 atoms' volume. So small a cell can't hold a shallow, hydrogen-like state. A state with no unpaired electron is spin-restricted. Some vertical levels' final states were also tried with two unpaired electrons, of parallel or opposed spins, and the lowest that is on or beside the defect counts. Each method has its own state of each charge, which is the lowest that it found before any correction, except that one with a spread carrier has to be 0.7 eV lower to count, and one with a carrier trapped elsewhere 0.5 eV. Charges that weren't tried can be lower, as the film itself can trap further carriers. A bond is any contact within 0.45 Å of the covalent radii's sum that no third atom bridges at over 80°. But two cations, or two anions, that have two N or O neighbours in common count as bonded only if they share a filled orbital near the gap. Formation energies have the Fermi level at the method's own valence edge, and exchange atoms with graphite. They leave out what the glass itself gained, where undoing the defect shows a gain. If the C held all the change, its formal valence would be the charge. An atom's spin or share is that in its Voronoi cell. Where a state lists contacts between the film's cations, two that have an N or O neighbour in common appear only if they share a filled orbital near the gap. A real bond can be missing from that list.", "charges_tried": ["+4", "+3", "+2", "+1", "0", "−1", "−2", "−3", "−4"], "site": "6 of 6", "place_angstrom": [8.46, 4.36, 2.53], "the_host_cells_atoms_by_number_of_bonds_in_r2scan": {"O": {"3": 15, "4": 42, "5": 6}, "Sr": {"6": 11, "7": 8, "8": 1, "9": 1}, "Ti": {"4": 4, "5": 14, "6": 3}}, "structure_before_relaxing_made_from_the_r2scan_host": {"lattice_angstrom": [[11.464, -0.147, -0.447], [-0.154, 11.948, -0.421], [-0.447, -0.413, 11.428]], "positions_angstrom": {"O1": [4.31, 3.38, 9.36], "O2": [9.69, 2.87, 1.45], "O3": [8.08, 9.52, 4.26], "O4": [0.43, 6.87, 7.25], "O5": [6.58, 5.36, 3.87], "O6": [7.07, 0.87, 1.46], "O7": [7.52, 3.92, 6.36], "O8": [5.19, -0.93, 2.92], "O9": [7.19, 2.65, 3.82], "O10": [8.88, 6.12, 5.21], "O11": [7.05, 2.69, 9.05], "O12": [3.0, 1.27, 5.42], "O13": [4.78, 1.73, 2.46], "O14": [0.93, 8.01, 1.34], "O15": [8.18, -0.38, 10.66], "O16": [4.66, 0.26, 7.65], "O17": [10.14, 4.43, 7.77], "O18": [1.79, -0.39, 3.72], "O19": [7.83, 6.13, 10.12], "O20": [3.42, 10.36, 5.35], "O21": [0.75, 3.83, 2.87], "O22": [0.67, 9.39, 8.2], "O23": [5.13, 7.46, 9.71], "O24": [3.5, 4.39, 2.93], "O25": [7.54, 9.97, 1.96], "O26": [10.21, 2.98, 10.03], "O27": [7.76, 8.87, 10.9], "O28": [2.24, 0.09, 9.33], "O29": [3.18, 11.22, 0.6], "O30": [6.79, 10.86, 7.37], "O31": [3.06, 5.73, 0.04], "O32": [0.88, 8.82, 4.51], "O33": [1.3, 3.81, 8.76], "O34": [4.83, 3.07, 6.74], "O35": [3.97, 6.83, 6.81], "O36": [10.84, 1.75, 5.72], "O37": [5.46, 8.34, 3.36], "O38": [3.59, 8.27, 0.69], "O39": [1.95, 7.58, 9.74], "O40": [10.67, 0.25, 8.13], "O41": [9.93, 7.79, 8.66], "O42": [2.42, 6.94, 3.24], "O43": [9.62, 3.89, 3.94], "O44": [1.74, 13.85, 0.25], "O45": [2.19, 4.71, 5.31], "O46": [6.28, 3.77, 1.0], "O47": [10.16, 11.2, 3.99], "O48": [0.96, -0.41, 6.83], "O49": [0.28, 11.16, 10.4], "O50": [0.02, 6.1, 3.89], "O51": [5.96, 10.94, -0.27], "O52": [9.46, 11.41, 1.33], "O53": [9.42, 10.22, 6.47], "O54": [11.48, 5.94, 9.88], "O55": [5.78, 5.48, 8.02], "O56": [9.65, 5.66, 1.39], "O57": [6.95, 8.0, 7.32], "O58": [5.99, 10.86, 4.99], "O59": [8.29, 12.49, 5.51], "O60": [6.77, 7.04, 0.91], "O61": [4.46, 1.14, -0.2], "O62": [4.41, 9.28, 7.78], "O63": [10.13, 8.52, 2.48], "Sr64": [3.89, 3.49, 0.31], "Sr65": [10.22, 7.59, -0.14], "Sr66": [6.01, 0.56, 9.74], "Sr67": [2.36, 1.96, 3.14], "Sr68": [8.29, 5.99, 7.67], "Sr69": [3.59, 9.28, 10.15], "Sr70": [4.72, 6.38, 1.99], "Sr71": [8.01, 7.13, 2.96], "Sr72": [2.77, 2.01, 7.79], "Sr73": [3.09, 5.48, 8.91], "Sr74": [3.0, 9.61, 2.59], "Sr75": [2.31, 8.43, 6.42], "Sr76": [10.79, 1.31, -0.15], "Sr77": [4.66, 5.04, 5.36], "Sr78": [9.36, 1.48, 3.55], "Sr79": [5.55, 1.36, 5.23], "Sr80": [10.24, 8.23, 5.43], "Sr81": [8.5, 9.7, 8.68], "Sr82": [-0.11, 4.65, 6.13], "Sr83": [9.02, 2.29, 7.72], "Sr84": [8.36, 4.29, -0.25], "Ti85": [6.25, 9.88, 3.34], "Ti86": [-0.22, 4.34, 9.6], "Ti87": [1.97, 5.11, 3.6], "Ti88": [6.66, 7.31, 10.78], "Ti89": [2.22, 7.31, 0.08], "Ti90": [5.35, 7.49, 7.83], "Ti91": [0.61, 7.66, 3.21], "Ti92": [0.2, 7.6, 8.84], "Ti93": [10.5, 12.01, 5.73], "Ti94": [10.42, 4.31, 2.32], "Ti95": [2.57, 0.51, -0.16], "Ti96": [5.1, 0.06, 1.31], "Ti97": [4.94, 10.64, 6.63], "Ti98": [9.34, 10.14, 2.73], "Ti99": [2.25, -0.34, 5.41], "Ti100": [7.82, 10.8, 5.8], "Ti101": [5.7, 3.65, 8.21], "Ti102": [0.48, 11.2, 8.55], "Ti103": [7.86, 11.07, 0.25], "Ti104": [7.96, 4.55, 4.74], "Ti105": [6.44, 2.46, 2.19], "C106": [8.46, 4.36, 2.53]}}, "gap_in_hse06_ev": 4.64, "gap_in_r2scan_ev": 3.29, "levels": [{"charges": "+4/+3", "above_valence_edge_in_hse06_ev": 3.67, "below_conduction_edge_in_hse06_ev": 0.97, "above_valence_edge_in_r2scan_ev": 2.69}, {"charges": "+3/+2", "above_valence_edge_in_hse06_ev": 1.68, "below_conduction_edge_in_hse06_ev": 2.95, "above_valence_edge_in_r2scan_ev": 1.02}, {"charges": "+2/+1", "above_valence_edge_in_hse06_ev": 3.44, "below_conduction_edge_in_hse06_ev": 1.2, "above_valence_edge_in_r2scan_ev": 2.51}, {"charges": "+1/0", "above_valence_edge_in_hse06_ev": 3.53, "below_conduction_edge_in_hse06_ev": 1.11, "above_valence_edge_in_r2scan_ev": 2.72, "notes_on_hse06": ["Here neither charge is the lowest anywhere in the gap."]}, {"charges": "0/−1", "above_valence_edge_in_hse06_ev": 3.43, "below_conduction_edge_in_hse06_ev": 1.21, "above_valence_edge_in_r2scan_ev": 2.57, "notes_on_hse06": ["Here neither charge is the lowest anywhere in the gap."]}, {"charges": "−1/−2", "above_valence_edge_in_hse06_ev": 3.23, "below_conduction_edge_in_hse06_ev": 1.41, "above_valence_edge_in_r2scan_ev": 2.49}, {"charges": "−2/−3", "above_valence_edge_in_hse06_ev": 4.37, "below_conduction_edge_in_hse06_ev": 0.27, "above_valence_edge_in_r2scan_ev": 3.69, "notes_on_hse06": ["Here a carrier lies mainly on the film's atoms beyond the defect's first neighbours at charge −3, in a trap that the film has anyway or that the defect made."]}, {"charges": "−3/−4", "above_valence_edge_in_hse06_ev": 5.61, "below_conduction_edge_in_hse06_ev": -0.97, "above_valence_edge_in_r2scan_ev": 4.6, "notes_on_hse06": ["Here it lies above the conduction edge, so charge −4 is at best metastable.", "Here a carrier lies mainly on the film's atoms beyond the defect's first neighbours at charge −3, in a trap that the film has anyway or that the defect made."]}, {"charges": "+4/+2", "above_valence_edge_in_hse06_ev": 2.68, "below_conduction_edge_in_hse06_ev": 1.96, "above_valence_edge_in_r2scan_ev": 1.86}, {"charges": "+1/−1", "above_valence_edge_in_hse06_ev": 3.48, "below_conduction_edge_in_hse06_ev": 1.16, "above_valence_edge_in_r2scan_ev": 2.65, "notes_on_hse06": ["Here neither charge is the lowest anywhere in the gap."]}, {"charges": "0/−2", "above_valence_edge_in_hse06_ev": 3.33, "below_conduction_edge_in_hse06_ev": 1.31, "above_valence_edge_in_r2scan_ev": 2.53}, {"charges": "+2/−2", "above_valence_edge_in_hse06_ev": 3.41, "below_conduction_edge_in_hse06_ev": 1.23, "above_valence_edge_in_r2scan_ev": 2.57}], "vertical_levels": [{"from_charge": "+3", "to_charge": "+4", "above_valence_edge_in_hse06_ev": -0.87, "below_conduction_edge_in_hse06_ev": 5.51, "notes_on_hse06": ["Here it lies within the valence band."]}, {"from_charge": "+3", "to_charge": "+2", "above_valence_edge_in_hse06_ev": 3.67, "below_conduction_edge_in_hse06_ev": 0.97}, {"from_charge": "+2", "to_charge": "+3", "above_valence_edge_in_hse06_ev": -0.35, "below_conduction_edge_in_hse06_ev": 4.98, "notes_on_hse06": ["Here it lies within the valence band."]}, {"from_charge": "+2", "to_charge": "+1", "above_valence_edge_in_hse06_ev": 4.45, "below_conduction_edge_in_hse06_ev": 0.19}, {"from_charge": "+1", "to_charge": "+2", "above_valence_edge_in_hse06_ev": 2.23, "below_conduction_edge_in_hse06_ev": 2.41}, {"from_charge": "+1", "to_charge": "0", "above_valence_edge_in_hse06_ev": 4.64, "below_conduction_edge_in_hse06_ev": 0.0, "notes_on_hse06": ["Here it lies within the conduction band."]}, {"from_charge": "0", "to_charge": "+1", "above_valence_edge_in_hse06_ev": 1.99, "below_conduction_edge_in_hse06_ev": 2.65}, {"from_charge": "−1", "to_charge": "0", "above_valence_edge_in_hse06_ev": 1.48, "below_conduction_edge_in_hse06_ev": 3.16}, {"from_charge": "−1", "to_charge": "−2", "above_valence_edge_in_hse06_ev": 4.28, "below_conduction_edge_in_hse06_ev": 0.36}, {"from_charge": "−2", "to_charge": "−1", "above_valence_edge_in_hse06_ev": 2.18, "below_conduction_edge_in_hse06_ev": 2.46}, {"from_charge": "−4", "to_charge": "−3", "above_valence_edge_in_hse06_ev": 2.81, "below_conduction_edge_in_hse06_ev": 1.83}], "u_by_charge_in_hse06_ev": {"+3": -1.98, "+2": 1.76, "+1": 0.09, "0": -0.1, "−1": -0.2}, "gained_by_the_glass_itself_in_hse06_ev": 0.12, "gained_by_the_glass_itself_in_r2scan_ev": 0.18, "states_in_hse06": [{"charge": "+4", "unpaired_electrons": 0, "lowest_of_the_charges_tried_at_fermi_levels": "below 2.68 eV", "formation_energy_in_r2scan_ev": -5.1, "correction_included_in_hse06_ev": 1.87, "bonds_of_the_added_C": "O at 1.26, O at 1.28, O at 1.31 Å", "unpaired_electrons_tried_in_either_method": [0], "starts": {"HSE06": 1, "r²SCAN": 11}, "largest_force_ev_per_angstrom": 0.029, "relaxed_positions_of_atoms_that_moved_over_0.15_angstrom": {"O1": [4.12, 3.5, 9.21], "O2": [9.04, 2.49, 1.42], "O4": [0.71, 6.67, 7.36], "O5": [6.42, 4.92, 3.65], "O6": [7.08, 1.54, 1.02], "O7": [7.74, 3.76, 6.03], "O8": [5.48, -0.68, 2.99], "O9": [7.41, 2.63, 2.93], "O10": [8.67, 6.13, 4.96], "O13": [4.78, 1.88, 2.65], "O15": [8.28, -0.59, 10.69], "O19": [7.89, 6.06, 9.98], "O21": [0.81, 3.94, 2.64], "O22": [0.53, 9.35, 8.11], "O24": [3.75, 4.41, 2.91], "O25": [7.63, 9.71, 1.93], "O26": [10.09, 3.07, 10.17], "O27": [7.79, 8.72, 10.83], "O28": [2.32, -0.03, 9.46], "O29": [3.35, 11.4, 0.79], "O31": [2.91, 5.92, 0.02], "O33": [1.2, 3.76, 9.0], "O36": [10.79, 1.63, 5.91], "O37": [5.48, 8.41, 3.21], "O38": [3.49, 8.43, 0.7], "O39": [1.86, 7.78, 9.77], "O40": [10.8, 0.15, 8.31], "O41": [9.86, 7.68, 8.05], "O43": [9.8, 3.82, 3.92], "O45": [2.23, 4.65, 5.15], "O46": [5.7, 4.14, 0.95], "O48": [1.07, -0.43, 6.94], "O49": [0.4, 11.0, 10.53], "O51": [6.11, 11.16, -0.07], "O52": [9.32, 11.42, 1.48], "O53": [9.37, 10.42, 6.45], "O54": [11.36, 6.06, 9.83], "O55": [5.78, 5.45, 7.85], "O58": [5.95, 10.7, 5.05], "O59": [7.94, 12.61, 5.29], "O60": [6.85, 6.85, 0.77], "O61": [4.46, 1.28, -0.11], "Sr64": [3.43, 3.6, -0.13], "Sr68": [8.23, 5.9, 7.52], "Sr69": [3.74, 9.34, 10.26], "Sr70": [4.64, 6.59, 1.7], "Sr71": [7.87, 7.23, 2.88], "Sr73": [2.87, 5.62, 8.83], "Sr74": [3.13, 9.74, 2.66], "Sr76": [10.78, 1.2, -0.35], "Sr78": [9.57, 1.37, 3.8], "Sr79": [5.5, 1.21, 5.15], "Sr80": [10.17, 8.31, 5.54], "Sr81": [8.45, 9.58, 8.56], "Sr82": [0.07, 4.46, 6.32], "Sr84": [8.17, 4.34, -0.31], "Ti86": [-0.36, 4.36, 9.68], "Ti88": [6.7, 7.17, 10.65], "Ti89": [2.11, 7.5, 0.05], "Ti93": [10.64, 11.85, 5.9], "Ti94": [10.64, 4.62, 2.51], "Ti96": [5.15, 0.39, 1.4], "Ti100": [7.72, 10.93, 5.77], "Ti102": [0.56, 11.08, 8.71], "Ti103": [7.95, 10.82, 0.21], "Ti104": [8.09, 4.5, 4.53], "Ti105": [5.49, 3.62, 2.55], "C106": [7.84, 2.21, 1.77]}}, {"charge": "+3", "unpaired_electrons": 1, "carriers": "on or beside the defect", "formation_energy_in_r2scan_ev": -2.41, "correction_included_in_hse06_ev": 1.02, "bonds_of_the_added_C": "O at 1.23, O at 1.24 Å", "atoms_with_most_spin": [{"atom": "C106", "spin": 0.58}, {"atom": "O2", "spin": 0.16, "from_the_added_atom_angstrom": 1.2, "bonds": "C at 1.24, Sr at 2.67, Sr at 2.67, Sr at 2.69 Å"}, {"atom": "O6", "spin": 0.16, "from_the_added_atom_angstrom": 1.2, "bonds": "C at 1.23, Ti at 2.44, Ti at 2.45, Sr at 2.76 Å"}], "other_minima": [{"uncorrected_energy_over_this_in_hse06_ev": -0.49, "unpaired_electrons": 1, "carriers": "some trapped elsewhere in the film"}], "unpaired_electrons_tried_in_either_method": [1], "starts": {"HSE06": 2, "r²SCAN": 21}, "largest_force_ev_per_angstrom": 0.024, "relaxed_positions_of_atoms_that_moved_over_0.15_angstrom": {"O2": [9.14, 2.3, 1.23], "O5": [6.4, 5.19, 3.72], "O6": [7.42, 0.95, 1.73], "O7": [7.66, 3.92, 6.27], "O8": [5.31, -0.77, 2.98], "O9": [7.06, 2.77, 3.8], "O10": [8.7, 6.12, 5.01], "O24": [3.83, 4.34, 3.0], "O27": [7.76, 8.73, 10.83], "O29": [3.27, 11.4, 0.72], "O32": [1.04, 8.82, 4.41], "O40": [10.68, 0.14, 8.24], "O42": [2.39, 6.8, 3.13], "O46": [6.13, 3.97, 1.14], "O49": [0.45, 11.09, 10.41], "O50": [-0.01, 6.13, 4.04], "O51": [6.07, 11.13, -0.11], "O52": [9.52, 11.19, 1.29], "O56": [9.76, 5.5, 1.37], "O60": [6.83, 6.91, 0.84], "O63": [10.15, 8.43, 2.63], "Sr64": [3.86, 3.53, 0.13], "Sr67": [2.32, 1.81, 3.05], "Sr69": [3.7, 9.31, 10.27], "Sr70": [4.69, 6.55, 1.86], "Sr71": [7.85, 7.2, 2.98], "Sr76": [10.88, 1.17, -0.46], "Sr77": [4.7, 5.16, 5.55], "Sr78": [9.21, 1.44, 3.77], "Sr82": [0.08, 4.49, 6.32], "Ti87": [2.17, 5.04, 3.56], "Ti88": [6.68, 7.17, 10.71], "Ti94": [10.66, 4.66, 2.61], "Ti96": [5.09, 0.28, 1.41], "Ti103": [7.94, 10.81, 0.21], "Ti105": [5.74, 3.54, 2.77], "C106": [8.04, 1.76, 1.06]}}, {"charge": "+2", "unpaired_electrons": 0, "carriers": "on or beside the defect", "lowest_of_the_charges_tried_at_fermi_levels": "above 2.68 eV and below 3.41 eV", "formation_energy_in_r2scan_ev": -1.39, "correction_included_in_hse06_ev": 0.47, "bonds_of_the_added_C": "O at 1.25, O at 1.33, Ti at 2.26 Å", "other_minima": [{"uncorrected_energy_over_this_in_hse06_ev": 0.25, "unpaired_electrons": 0}], "unpaired_electrons_tried_in_either_method": [0, 2], "starts": {"HSE06": 3, "r²SCAN": 36}, "largest_force_ev_per_angstrom": 0.015, "relaxed_positions_of_atoms_that_moved_over_0.15_angstrom": {"O1": [4.15, 3.46, 9.23], "O2": [10.83, 2.46, 1.88], "O4": [0.78, 6.68, 7.39], "O5": [6.69, 4.86, 3.62], "O6": [7.8, 1.91, 0.79], "O7": [7.88, 3.83, 6.09], "O8": [5.28, -0.63, 2.98], "O9": [7.11, 2.27, 2.85], "O10": [8.79, 6.26, 5.08], "O12": [2.82, 1.3, 5.4], "O13": [4.48, 2.03, 2.53], "O15": [8.25, -0.64, 10.61], "O19": [7.91, 5.99, 10.05], "O21": [1.38, 4.2, 2.52], "O22": [0.55, 9.34, 8.07], "O24": [4.05, 4.71, 3.18], "O26": [10.07, 3.04, 10.08], "O27": [7.79, 8.69, 10.85], "O31": [3.01, 5.94, 0.0], "O33": [1.29, 3.71, 9.16], "O34": [5.0, 3.02, 6.64], "O37": [5.47, 8.5, 3.28], "O38": [3.52, 8.44, 0.69], "O39": [1.91, 7.8, 9.77], "O41": [9.91, 7.65, 8.16], "O42": [2.52, 7.09, 3.32], "O43": [9.83, 3.9, 3.86], "O44": [1.61, 13.77, 0.12], "O45": [2.36, 4.69, 5.33], "O46": [5.65, 4.21, 0.98], "O50": [0.25, 5.97, 3.91], "O51": [6.11, 11.28, -0.06], "O56": [9.97, 5.24, 1.21], "O60": [6.97, 6.88, 0.88], "Sr64": [3.39, 3.58, -0.07], "Sr65": [10.22, 7.39, 0.04], "Sr67": [1.92, 1.83, 3.02], "Sr69": [3.77, 9.37, 10.27], "Sr70": [4.7, 6.65, 1.7], "Sr71": [7.8, 7.34, 3.06], "Sr73": [2.91, 5.59, 8.83], "Sr77": [4.88, 5.15, 5.53], "Sr79": [5.23, 1.24, 4.99], "Sr80": [10.27, 8.3, 5.57], "Sr81": [8.49, 9.54, 8.57], "Sr82": [0.08, 4.54, 6.19], "Sr84": [8.2, 4.25, -0.18], "Ti85": [6.25, 10.04, 3.3], "Ti87": [2.25, 5.28, 3.69], "Ti88": [6.75, 7.13, 10.72], "Ti89": [2.14, 7.48, 0.05], "Ti94": [10.92, 4.22, 2.28], "Ti96": [5.04, 0.49, 1.39], "Ti103": [7.93, 10.82, 0.17], "Ti104": [8.28, 4.61, 4.61], "Ti105": [5.5, 3.67, 2.59], "C106": [6.94, 1.68, 1.67]}}, {"charge": "+1", "unpaired_electrons": 1, "carriers": "on or beside the defect", "formation_energy_in_r2scan_ev": 1.12, "correction_included_in_hse06_ev": 0.13, "bonds_of_the_added_C": "O at 1.27, O at 1.35, Ti at 2.22 Å", "atoms_with_most_spin": [{"atom": "Ti105", "spin": 0.6, "from_the_added_atom_angstrom": 2.4, "bonds": "O at 1.74, O at 2.01, O at 2.05, O at 2.07, O at 2.09 Å"}, {"atom": "C106", "spin": 0.17}], "other_minima": [{"uncorrected_energy_over_this_in_hse06_ev": 0.07, "unpaired_electrons": 1}], "unpaired_electrons_tried_in_either_method": [1], "starts": {"HSE06": 2, "r²SCAN": 43}, "largest_force_ev_per_angstrom": 0.022, "relaxed_positions_of_atoms_that_moved_over_0.15_angstrom": {"O1": [4.15, 3.45, 9.24], "O2": [10.83, 2.45, 1.89], "O4": [0.79, 6.67, 7.4], "O5": [6.73, 4.96, 3.62], "O6": [7.77, 1.94, 0.94], "O7": [7.84, 3.86, 6.1], "O8": [5.24, -0.67, 2.99], "O9": [7.07, 2.2, 3.03], "O10": [8.83, 6.26, 5.1], "O12": [2.8, 1.28, 5.42], "O13": [4.37, 1.95, 2.56], "O15": [8.25, -0.6, 10.61], "O18": [1.71, -0.51, 3.77], "O19": [7.92, 6.0, 10.07], "O21": [1.37, 4.18, 2.51], "O22": [0.55, 9.34, 8.07], "O24": [4.04, 4.66, 3.16], "O27": [7.79, 8.72, 10.84], "O31": [3.02, 5.92, 0.0], "O33": [1.3, 3.71, 9.13], "O34": [4.99, 3.0, 6.66], "O37": [5.47, 8.49, 3.3], "O39": [1.92, 7.8, 9.79], "O41": [9.92, 7.66, 8.18], "O42": [2.54, 7.05, 3.33], "O43": [9.81, 3.89, 3.85], "O44": [1.6, 13.77, 0.12], "O45": [2.36, 4.65, 5.33], "O46": [5.73, 4.27, 0.92], "O50": [0.23, 5.96, 3.91], "O51": [6.12, 11.29, -0.05], "O56": [9.97, 5.22, 1.2], "O60": [6.99, 6.94, 0.9], "Sr64": [3.44, 3.57, -0.01], "Sr65": [10.22, 7.37, 0.06], "Sr66": [6.12, 0.56, 9.85], "Sr67": [1.88, 1.81, 3.03], "Sr69": [3.79, 9.37, 10.3], "Sr70": [4.73, 6.59, 1.72], "Sr71": [7.8, 7.34, 3.1], "Sr73": [2.92, 5.58, 8.84], "Sr77": [4.9, 5.11, 5.5], "Sr79": [5.21, 1.24, 4.96], "Sr80": [10.28, 8.31, 5.56], "Sr81": [8.5, 9.56, 8.59], "Sr82": [0.08, 4.56, 6.17], "Sr84": [8.14, 4.24, -0.15], "Ti85": [6.23, 10.04, 3.31], "Ti87": [2.33, 5.22, 3.67], "Ti88": [6.76, 7.15, 10.72], "Ti89": [2.17, 7.47, 0.06], "Ti94": [10.91, 4.21, 2.29], "Ti96": [5.0, 0.54, 1.45], "Ti103": [7.92, 10.85, 0.17], "Ti104": [8.28, 4.63, 4.61], "Ti105": [5.61, 3.58, 2.51], "C106": [6.86, 1.69, 1.8]}}, {"charge": "0", "unpaired_electrons": 0, "carriers": "on or beside the defect", "formation_energy_in_r2scan_ev": 3.84, "bonds_of_the_added_C": "O at 1.24, Ti at 2.15, Sr at 2.69, Sr at 2.92 Å", "other_minima": [{"uncorrected_energy_over_this_in_hse06_ev": 0.07, "unpaired_electrons": 0}, {"uncorrected_energy_over_this_in_hse06_ev": 0.23, "unpaired_electrons": 0}], "unpaired_electrons_tried_in_either_method": [0, 2], "starts": {"HSE06": 3, "r²SCAN": 50}, "largest_force_ev_per_angstrom": 0.012, "relaxed_positions_of_atoms_that_moved_over_0.15_angstrom": {"O1": [4.27, 3.52, 9.3], "O2": [10.01, 2.78, 1.57], "O5": [6.44, 5.3, 3.79], "O6": [7.26, 0.89, 1.87], "O7": [7.67, 3.94, 6.33], "O8": [5.31, -0.71, 2.99], "O9": [7.01, 2.85, 3.83], "O10": [8.72, 6.18, 5.12], "O13": [4.76, 2.0, 2.42], "O15": [8.24, -0.54, 10.65], "O19": [7.79, 5.88, 10.15], "O21": [0.98, 3.87, 2.93], "O22": [0.5, 9.38, 8.17], "O24": [3.87, 4.43, 3.19], "O27": [7.78, 8.67, 10.78], "O29": [3.27, 11.42, 0.61], "O35": [3.92, 6.95, 6.9], "O37": [5.39, 8.49, 3.28], "O45": [2.27, 4.78, 5.41], "O46": [6.04, 4.22, 1.21], "O50": [0.14, 6.02, 3.95], "O51": [6.1, 11.05, -0.21], "O52": [9.52, 11.2, 1.22], "O56": [9.71, 5.52, 1.44], "O61": [4.44, 1.23, -0.42], "Sr64": [3.89, 3.52, 0.12], "Sr65": [10.2, 7.38, -0.15], "Sr67": [2.36, 1.83, 3.02], "Sr69": [3.71, 9.34, 10.3], "Sr70": [4.66, 6.58, 1.9], "Sr74": [3.09, 9.79, 2.55], "Sr75": [2.28, 8.57, 6.54], "Sr77": [4.71, 5.19, 5.58], "Sr78": [9.16, 1.53, 3.53], "Sr82": [-0.02, 4.54, 6.21], "Sr84": [8.33, 4.04, -0.07], "Ti87": [2.11, 5.11, 3.71], "Ti88": [6.67, 7.12, 10.72], "Ti94": [10.56, 4.27, 2.39], "Ti96": [5.29, 0.44, 1.32], "Ti103": [7.93, 10.76, 0.14], "Ti105": [5.69, 3.67, 2.82], "C106": [7.05, 1.58, 0.85]}}, {"charge": "−1", "unpaired_electrons": 1, "carriers": "on or beside the defect", "formation_energy_in_r2scan_ev": 6.41, "correction_included_in_hse06_ev": 0.02, "bonds_of_the_added_C": "O at 1.31, Ti at 2.07, Ti at 2.10, Ti at 2.29, Sr at 3.09 Å", "atoms_with_most_spin": [{"atom": "C106", "spin": 0.49}, {"atom": "O2", "spin": 0.18, "from_the_added_atom_angstrom": 1.3, "bonds": "C at 1.31, Ti at 2.02, Sr at 2.60, Sr at 2.71 Å"}, {"atom": "Ti96", "spin": 0.15, "from_the_added_atom_angstrom": 2.1, "bonds": "O at 1.92, O at 1.98, O at 1.99, O at 2.02, C at 2.07, O at 2.07 Å"}], "other_minima": [{"uncorrected_energy_over_this_in_hse06_ev": 0.23, "unpaired_electrons": 1}], "unpaired_electrons_tried_in_either_method": [1, 3], "starts": {"HSE06": 2, "r²SCAN": 49}, "largest_force_ev_per_angstrom": 0.031, "relaxed_positions_of_atoms_that_moved_over_0.15_angstrom": {"O1": [4.16, 3.54, 9.24], "O2": [7.85, 2.06, 1.24], "O6": [10.39, 2.8, 1.64], "O9": [7.0, 2.72, 3.84], "O13": [4.6, 1.75, 2.45], "O21": [0.92, 4.0, 3.46], "O24": [3.61, 4.55, 3.46], "O31": [2.83, 5.61, 0.5], "O32": [0.77, 8.96, 4.6], "O33": [1.27, 3.67, 9.01], "O35": [4.12, 6.92, 6.71], "O39": [1.99, 7.42, 9.75], "O42": [2.42, 7.11, 3.57], "O45": [2.25, 4.99, 5.82], "O46": [5.88, 4.05, 1.09], "O50": [-0.02, 6.27, 4.06], "Sr64": [3.74, 3.5, -0.01], "Sr73": [2.8, 5.47, 8.37], "Sr77": [4.92, 5.04, 5.48], "Sr79": [5.38, 1.3, 5.1], "Sr84": [8.31, 4.24, -0.1], "Ti87": [2.11, 5.29, 4.06], "Ti94": [10.62, 4.34, 2.44], "Ti105": [6.2, 2.7, 2.21], "C106": [7.07, 1.02, 1.3]}}, {"charge": "−2", "unpaired_electrons": 0, "carriers": "on or beside the defect", "lowest_of_the_charges_tried_at_fermi_levels": "above 3.41 eV and below 4.37 eV", "formation_energy_in_r2scan_ev": 8.9, "correction_included_in_hse06_ev": 0.25, "bonds_of_the_added_C": "O at 1.36, Ti at 1.91, Ti at 2.06, Ti at 2.28, Sr at 2.94 Å", "unpaired_electrons_tried_in_either_method": [0, 2], "starts": {"HSE06": 1, "r²SCAN": 56}, "largest_force_ev_per_angstrom": 0.017, "relaxed_positions_of_atoms_that_moved_over_0.15_angstrom": {"O1": [4.15, 3.54, 9.24], "O2": [7.88, 2.1, 1.22], "O5": [6.69, 5.5, 3.88], "O6": [10.45, 2.8, 1.63], "O9": [6.98, 2.76, 3.85], "O13": [4.59, 1.81, 2.4], "O21": [0.94, 4.02, 3.46], "O24": [3.62, 4.59, 3.45], "O31": [2.82, 5.6, 0.47], "O32": [0.77, 8.98, 4.59], "O33": [1.25, 3.68, 8.96], "O35": [4.12, 6.93, 6.7], "O42": [2.41, 7.14, 3.56], "O45": [2.25, 5.01, 5.81], "O46": [5.9, 4.09, 1.07], "O47": [10.09, 11.35, 3.93], "O50": [-0.02, 6.28, 4.04], "O51": [5.94, 10.78, -0.29], "O61": [4.4, 1.13, -0.37], "Sr64": [3.76, 3.48, 0.02], "Sr67": [2.23, 2.0, 3.07], "Sr73": [2.8, 5.48, 8.36], "Sr74": [3.09, 9.68, 2.45], "Sr75": [2.37, 8.41, 6.28], "Sr77": [4.93, 5.04, 5.47], "Sr78": [9.2, 1.56, 3.4], "Sr79": [5.35, 1.29, 5.04], "Sr84": [8.28, 4.26, -0.1], "Ti87": [2.12, 5.32, 4.05], "Ti91": [0.61, 7.78, 3.3], "Ti94": [10.63, 4.35, 2.43], "Ti96": [5.27, 0.27, 1.27], "Ti105": [6.23, 2.72, 2.19], "C106": [7.0, 1.07, 1.21]}}, {"charge": "−3", "unpaired_electrons": 1, "carriers": "some trapped elsewhere in the film", "lowest_of_the_charges_tried_at_fermi_levels": "above 4.37 eV", "formation_energy_in_r2scan_ev": 12.59, "correction_included_in_hse06_ev": 0.64, "bonds_of_the_added_C": "O at 1.36, Ti at 1.93, Ti at 2.06, Ti at 2.26, Sr at 2.96 Å", "atoms_with_most_spin": [{"atom": "Ti93", "spin": 0.82, "from_the_added_atom_angstrom": 6.1, "bonds": "O at 1.80, O at 2.02, O at 2.03, O at 2.16, O at 2.21, O at 2.31 Å"}], "other_minima": [{"uncorrected_energy_over_this_in_hse06_ev": 0.59, "unpaired_electrons": 1, "carriers": "on or beside the defect"}], "unpaired_electrons_tried_in_either_method": [1], "starts": {"HSE06": 3, "r²SCAN": 49}, "largest_force_ev_per_angstrom": 0.02, "relaxed_positions_of_atoms_that_moved_over_0.15_angstrom": {"O1": [4.15, 3.53, 9.23], "O2": [7.9, 2.11, 1.23], "O4": [0.56, 6.79, 7.35], "O5": [6.68, 5.5, 3.89], "O6": [10.48, 2.77, 1.61], "O9": [7.0, 2.79, 3.85], "O13": [4.62, 1.8, 2.43], "O21": [0.95, 4.0, 3.46], "O24": [3.62, 4.63, 3.44], "O27": [7.81, 8.73, 10.85], "O31": [2.83, 5.6, 0.45], "O32": [0.69, 8.94, 4.65], "O33": [1.25, 3.7, 8.97], "O35": [4.12, 6.93, 6.7], "O36": [10.75, 1.92, 5.79], "O40": [10.68, 0.27, 8.29], "O42": [2.39, 7.16, 3.6], "O45": [2.26, 4.99, 5.81], "O46": [5.91, 4.08, 1.06], "O47": [10.08, 11.32, 3.87], "O50": [-0.01, 6.24, 4.02], "O51": [5.96, 10.78, -0.28], "O56": [9.79, 5.54, 1.37], "Sr64": [3.76, 3.47, 0.01], "Sr73": [2.79, 5.48, 8.37], "Sr74": [3.09, 9.68, 2.49], "Sr76": [10.78, 1.18, -0.25], "Sr77": [4.92, 5.04, 5.46], "Sr78": [9.22, 1.53, 3.42], "Sr79": [5.44, 1.27, 5.06], "Sr80": [10.22, 8.25, 5.58], "Ti87": [2.11, 5.32, 4.06], "Ti91": [0.57, 7.78, 3.32], "Ti94": [10.65, 4.32, 2.41], "Ti96": [5.29, 0.25, 1.29], "Ti105": [6.24, 2.71, 2.18], "C106": [7.03, 1.06, 1.23]}}, {"charge": "−4", "unpaired_electrons": 0, "carriers": "on or beside the defect", "formation_energy_in_r2scan_ev": 17.19, "correction_included_in_hse06_ev": 1.28, "bonds_of_the_added_C": "Ti at 1.85, Ti at 1.95, Sr at 2.51, Sr at 2.72, Sr at 2.84 Å", "other_minima": [{"uncorrected_energy_over_this_in_hse06_ev": -0.41, "unpaired_electrons": 2, "carriers": "some trapped elsewhere in the film"}, {"uncorrected_energy_over_this_in_hse06_ev": 0.21, "unpaired_electrons": 0}], "unpaired_electrons_tried_in_either_method": [0, 2], "starts": {"HSE06": 3, "r²SCAN": 47}, "largest_force_ev_per_angstrom": 0.035, "relaxed_positions_of_atoms_that_moved_over_0.15_angstrom": {"O1": [4.49, 3.19, 9.17], "O2": [11.17, 2.37, 2.38], "O6": [6.78, 0.93, 1.43], "O10": [8.87, 6.05, 5.35], "O12": [2.86, 1.15, 5.5], "O13": [4.38, 1.67, 2.53], "O14": [1.09, 8.02, 1.4], "O15": [8.08, -0.2, 10.7], "O16": [4.72, 0.14, 7.83], "O19": [7.95, 6.48, 10.0], "O21": [0.77, 4.83, 2.27], "O22": [0.89, 9.39, 8.22], "O23": [5.29, 7.56, 9.69], "O24": [3.6, 4.71, 2.87], "O26": [10.51, 2.92, 9.97], "O27": [7.88, 9.09, 10.86], "O30": [6.83, 10.59, 7.37], "O32": [0.79, 9.19, 4.61], "O33": [1.46, 3.84, 8.76], "O34": [4.88, 3.01, 6.52], "O35": [3.95, 6.59, 6.84], "O37": [5.34, 8.42, 3.29], "O40": [10.59, 0.09, 8.16], "O41": [10.09, 7.92, 8.58], "O42": [2.29, 7.2, 3.66], "O43": [9.55, 4.07, 3.86], "O44": [1.64, 13.76, 0.38], "O45": [1.93, 4.46, 4.97], "O46": [6.05, 4.01, 0.97], "O50": [-0.36, 6.75, 4.22], "O52": [9.34, 11.57, 1.39], "O55": [5.82, 5.4, 8.17], "O56": [9.7, 5.68, 1.23], "O57": [6.81, 7.76, 7.0], "O59": [8.31, 12.4, 5.69], "O60": [7.07, 7.14, 0.86], "O61": [4.31, 1.23, -0.14], "O62": [4.39, 9.14, 7.67], "O63": [10.17, 8.74, 2.24], "Sr64": [3.73, 3.46, 0.69], "Sr65": [10.38, 7.57, -0.12], "Sr66": [5.9, 0.86, 9.95], "Sr67": [1.91, 2.03, 3.35], "Sr70": [5.06, 6.39, 1.87], "Sr71": [8.5, 6.91, 2.94], "Sr73": [3.31, 5.35, 9.06], "Sr75": [2.4, 8.27, 6.22], "Sr76": [10.66, 1.42, 0.18], "Sr77": [4.55, 4.96, 5.18], "Sr79": [5.34, 1.26, 4.83], "Sr80": [10.27, 8.13, 5.59], "Sr81": [8.83, 10.05, 8.8], "Sr82": [-0.23, 4.78, 6.01], "Sr83": [9.15, 2.26, 7.84], "Sr84": [7.98, 4.73, -0.33], "Ti87": [1.99, 5.35, 3.41], "Ti88": [6.81, 7.57, 10.76], "Ti91": [0.51, 7.98, 3.34], "Ti94": [10.23, 4.05, 2.09], "Ti96": [4.94, 0.34, 1.49], "Ti98": [9.26, 10.26, 2.67], "Ti99": [2.15, -0.49, 5.41], "Ti101": [5.84, 3.59, 7.99], "Ti103": [7.66, 11.22, 0.22], "Ti105": [7.04, 2.78, 1.96], "C106": [8.76, 3.01, 1.32]}}]}